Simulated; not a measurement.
{"formula": "Cs3K(TeO3)2", "space_group": "P-3m1", "property": "electric field gradients and quadrupole couplings", "method": {"name": "r²SCAN+rVV10", "program": "dft", "known_error": "In our tests on 74 crystals, 83 quadrupole couplings of various elements lay typically 10% from the measured ones, and within 25% four times in five, though small ones can be far off."}, "notes": ["The gradients are for atoms at rest. Vzz is the tensor's principal value of largest size. A coupling is the size of eQVzz/h, for the isotope's tabulated quadrupole moment Q (Stone, IAEA, INDC(NDS)-0833, 2021). A site's number counts its element's sites in the structure's order.", "Spin–orbit coupling is left out, which can move the gradients at and beside Te. In our tests it moved some heavy elements' by next to nothing, and Bi's in Bi₂Se₃ by over half.", "The remaining notes are on the crystal's structure and ground state.", "The gap in r²SCAN+rVV10 is typically 20 to 30% too narrow, by our tests."], "structure": {"cell": {"a": 6.52, "c": 7.823}, "sites": [["Cs", "1a", 0, 0, 0], ["Cs", "2d", "1/3", "2/3", 0.3565], ["K", "1b", 0, 0, 0.5], ["Te", "2d", "1/3", "2/3", 0.8233], ["O", "6i", 0.1869, 0.8131, 0.7155]], "relaxed_in": "r²SCAN+rVV10", "starting_structure": "a calculated one, made by putting other elements into a structure from the Materials Project or the Crystallography Open Database and relaxing it with the learned potential PET-OMat"}, "values": {"sites": {"Cs1": {"Vzz_1e21_V_per_m2": -15.9, "asymmetry": 0.0, "isotope": "133Cs", "quadrupole_coupling_size_MHz": 1.32, "highest_NQR_line_MHz": 0.283}, "Cs2": {"Vzz_1e21_V_per_m2": 5.3, "asymmetry": 0.0, "isotope": "133Cs", "quadrupole_coupling_size_MHz": 0.439, "highest_NQR_line_MHz": 0.094}, "K": {"Vzz_1e21_V_per_m2": -0.97, "asymmetry": 0.0, "Vzz_axis": "along c", "isotope": "39K", "quadrupole_coupling_size_MHz": 1.41, "highest_NQR_line_MHz": 0.705}, "Te": {"Vzz_1e21_V_per_m2": -37.0, "asymmetry": 0.0}, "O": {"Vzz_1e21_V_per_m2": 10.7, "asymmetry": 0.16, "isotope": "17O", "quadrupole_coupling_size_MHz": 6.61, "highest_NQR_line_MHz": 1.97}}}, "ground_state": {"method": "r²SCAN+rVV10", "program": "dft", "energy_above_hull_meV_per_atom": 0, "magnetic_order": "none"}, "notes_on_the_results": {"notes": ["The remaining notes are on the crystal's structure and ground state.", "The crystal's relaxation began in space group C2/m with 12 atoms in the primitive cell, and ended within 0.03 Å of the higher symmetry of space group P-3m1."]}, "run_times": {"this_property": ["r²SCAN+rVV10 single point with electric field gradients (12 atoms, 144 k-points): 5 s on 16 vCPUs (AMD EPYC)."]}}